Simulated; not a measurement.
{"formula": "Sr2GeS4", "space_group": "P2_1/m", "property": "effective masses", "method": {"name": "r²SCAN+rVV10 without spin–orbit coupling or phonons, as the bare bands' conductivity masses, averaged over each edge's carriers at 300 K", "program": "The DFT code and BoltzTraP2 26.3.1", "known_error": "In our tests against HSE06 with spin–orbit coupling, r²SCAN's mean masses were 8% off for the electrons of 12 semiconductors and 13% off for the holes of nine, which were mostly too light."}, "notes": ["A carrier's mass is the harmonic mean over directions.", "The distance to the next band is the least at one k-point, among the states within 0.1 eV of the edge.", "Coordinates of k are in the reciprocal axes of the conventional cell.", "The remaining notes are on the crystal's structure and ground state.", "The gap in r²SCAN+rVV10 is typically 20 to 30% too narrow, by our tests."], "values": {"electron_mass_mₑ": 0.99, "electron_masses_by_direction_mₑ": {"along b": 0.64, "at 3° from c": 0.86, "at 3° from the normal to the bc plane": 3.1}, "electron_density_of_states_mass_mₑ": 1.1, "effective_density_of_conduction_states_at_300_K_per_cm3": 3e+19, "conduction_bottom_at": "zone-boundary point k = (0.5, 0, 0)", "distance_to_the_next_conduction_band_eV": 0.16, "hole_mass_mₑ": 0.84, "hole_masses_by_direction_mₑ": {"along b": 0.32, "at 3° from the normal to the bc plane": 3.0, "at 3° from c": 7.4}, "hole_density_of_states_mass_mₑ": 1.6, "effective_density_of_valence_states_at_300_K_per_cm3": 4.9e+19, "valence_top_at": "Γ", "distance_to_the_next_valence_band_eV": 0.19}, "structure": {"cell": {"a": 6.69, "b": 6.666, "c": 8.205, "beta": 108.2}, "sites": [["Sr", "2e", 0.2214, 0.25, 0.0534], ["Sr", "2e", 0.267, 0.25, 0.5676], ["Ge", "2e", 0.7745, 0.25, 0.2003], ["S", "2e", 0.5814, 0.25, 0.375], ["S", "2e", 0.5991, 0.25, 0.9236], ["S", "4f", 0.0048, 0.0048, 0.7396]], "relaxed_in": "r²SCAN+rVV10", "starting_structure": "a calculated one from the Materials Project"}, "ground_state": {"method": "r²SCAN+rVV10", "program": "dft", "energy_above_hull_meV_per_atom": 0, "magnetic_order": "none"}, "run_times": {"this_property": ["r²SCAN+rVV10 single point with band energies, 6 runs (14 atoms, 24 k-points): from 15 s (bands at 53 k-points) to 41 s (bands at 320 k-points) on 16 vCPUs (AMD EPYC), summing to 3.0 min.", "BoltzTraP2, band interpolation and Boltzmann transport (14 atoms, 6 bands, 750 irreducible k-points): 28 s on 4 vCPUs (Intel Xeon).", "Together these used 49 vCPU-minutes."]}}